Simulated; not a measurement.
{"material": "amorphous Ge₄₈Te₅₂", "family": "infrared chalcogenide glasses", "design": {"base": "Ge", "second": "Te", "second_percent": 52, "third": null, "third_percent": 0, "fourth": null, "fourth_percent": 0}, "nominal_atomic_percent": {"Ge": 48.0, "Te": 52.0}, "method": "One cell of this glass, which learned potentials quenched from the melt and DFT then relaxed. One cell's values scatter about the glass's. The melts were cooled under a load, which was chosen to bring six trial glasses near their measured densities. So fast a quench leaves more disorder than a real glass has, and the composition may really crystallise or unmix. VASP then calculated the cells in r²SCAN+rVV10 at one k-point, without spin. A cell counts as relaxed if no force is over 0.15 eV/Å. A learned potential proposes how the ions follow a strain or a field, and directions in which it slides are pinned. That can leave one cell's modulus a fifth too high. The moduli are Voigt's averages, an upper bound. Neighbours are counted within 0.4 Å of the sum of their covalent radii but not across four-membered rings, and their means are over the atoms. The mean bond length averages each kind of bond's median. The formation energy is from the elements' crystals and molecules, whose runs had their own cutoff and k-meshes, with no correction. The electrons' responses are plain r²SCAN's. The spectrum is of independent electrons on a finer mesh, with the empty bands raised by HSE06's shift. Tauc's line is fitted where α is 100,000 to 400,000 per cm. The index is at 1550 nm, from that spectrum alone. The index leaves out the defects' absorption, below the Tauc gap or under 0.25 eV in r²SCAN. A nearly gapless cell's index can be a fifth from the others'.", "check_against_measurements": {"summary": "Against measurements on chalcogenide films and glasses, this method's mean error, and its root-mean-square error in a change, were: density 3% low and 4% (32 cases, and 1 with no value); Young's modulus 14% low and 20% (32 cases); index 7% high and 11% (18 cases); dielectric constant κ 4% high and 24% (8 cases, and 2 with no value); Tauc gap 22% low and 29% (27 cases). Over amorphous materials of all sorts, they were 1% high and 2% for 50 bond lengths, and 1% high and 13% for 53 coordination numbers. Between like materials the Tauc gap did no better than predicting no change. There were too few cases to judge dielectric constant κ. No formation energy or thermal conductivity was compared.", "properties": {"density": {"bar": "met", "least_change_taken_as_resolved": "10%"}, "Young's modulus": {"bar": "missed, with an error in a change of 20%, against a bar of 13% and 44% for predicting no change", "least_change_taken_as_resolved": "22%"}, "refractive index": {"bar": "missed, with an error in a change of 11%, against a bar of 3.5% and 22% for predicting no change", "least_change_taken_as_resolved": "13%"}, "mean bond length": {"bar": "missed, with an error in a change of 2.7% among films, against a bar of 2% and 22% for predicting no change", "least_change_taken_as_resolved": "4%"}, "mean coordination number": {"bar": "missed, with an error in a change of 13% (15% among films), against a bar of 10% and 69% for predicting no change", "least_change_taken_as_resolved": "17%"}}, "failed": {"Tauc gap, between like materials": "an error in a change of 29%, against a bar of 9% and 24% for predicting no change"}}, "atoms_in_the_cell": {"Ge": 48, "Te": 52}, "density_g_per_cm3": 5.367, "youngs_modulus_gpa": 27.519, "mean_coordination": 2.98, "mean_bond_length_angstrom": 2.706, "formation_energy_ev_per_atom": 0.067, "refractive_index": 4.813, "bulk_modulus_gpa": 19.944, "shear_modulus_gpa": 10.834, "electronic_dielectric_constant": 18.582, "hse06_gap_between_levels_at_gamma_ev": 0.801, "failures": [], "structure_from_the_learned_potential": {"cubic_cell_side_angstrom": 14.408, "positions_angstrom": {"Ge": [[3.585, 9.3, 7.986], [8.569, 13.505, 7.824], [6.434, 7.53, 10.065], [10.831, 7.447, 8.894], [8.944, 5.719, 5.215], [6.266, 7.758, 3.241], [9.565, 5.709, 12.547], [8.009, 3.774, 1.499], [13.061, 5.351, 4.265], [7.212, 13.055, 0.643], [12.548, 3.422, 7.873], [5.876, 6.042, 13.371], [8.389, 11.026, 10.893], [2.181, 2.36, 9.185], [1.729, 13.302, 2.882], [10.951, 13.993, 0.455], [2.297, 7.644, 4.623], [4.462, 8.199, 1.231], [14.362, 13.257, 10.336], [10.175, 11.963, 4.04], [14.265, 3.019, 3.805], [11.779, 1.353, 9.224], [4.097, 4.546, 14.145], [6.592, 10.246, 2.982], [0.672, 6.847, 0.677], [3.715, 0.632, 5.281], [4.548, 11.823, 10.391], [11.622, 3.913, 1.407], [2.177, 0.093, 10.208], [3.241, 2.621, 6.897], [4.664, 12.302, 12.909], [7.796, 9.273, 6.384], [12.6, 12.617, 1.675], [11.921, 8.801, 11.96], [2.148, 3.752, 12.784], [14.145, 10.916, 5.113], [12.604, 1.356, 14.18], [12.579, 14.238, 7.337], [8.674, 3.883, 8.856], [13.435, 5.027, 12.512], [5.602, 1.735, 12.085], [0.092, 12.097, 12.581], [12.434, 10.879, 13.173], [5.17, 5.955, 6.786], [7.055, 2.832, 5.754], [4.395, 11.406, 2.889], [10.125, 9.603, 7.517], [0.858, 6.166, 7.803]], "Te": [[13.592, 13.405, 3.948], [14.206, 7.541, 3.408], [12.642, 6.142, 6.76], [12.615, 10.085, 1.228], [5.699, 2.578, 0.399], [1.962, 10.318, 12.96], [7.826, 6.389, 0.661], [7.992, 10.615, 0.834], [12.116, 7.037, 13.854], [14.181, 12.176, 7.457], [5.038, 8.635, 5.561], [10.393, 14.071, 5.814], [10.91, 4.767, 10.172], [3.236, 12.261, 5.1], [2.261, 4.976, 5.731], [4.897, 8.381, 12.927], [4.201, 13.802, 8.715], [8.856, 8.303, 4.075], [2.468, 9.906, 1.877], [5.657, 3.208, 7.929], [10.433, 12.463, 12.813], [2.223, 10.571, 10.106], [6.579, 4.823, 4.124], [9.387, 8.453, 11.186], [10.714, 5.833, 2.928], [7.083, 13.655, 12.529], [9.625, 3.126, 6.363], [8.87, 0.192, 1.926], [4.788, 13.59, 1.512], [14.211, 4.238, 0.754], [3.266, 0.264, 12.647], [11.985, 1.798, 2.861], [13.254, 8.43, 9.815], [13.236, 1.065, 11.422], [6.379, 10.406, 9.063], [7.596, 11.708, 4.968], [10.307, 11.77, 9.039], [0.179, 4.004, 9.548], [6.309, 0.696, 4.581], [3.857, 3.663, 10.71], [1.19, 8.862, 6.746], [3.868, 6.891, 9.127], [7.82, 6.588, 7.813], [7.11, 4.906, 11.388], [2.425, 1.506, 3.103], [0.184, 13.751, 0.251], [1.414, 6.306, 12.299], [9.244, 0.983, 9.738], [14.188, 1.76, 6.304], [3.176, 5.862, 1.803], [10.072, 3.225, 13.819], [11.578, 9.932, 5.302]]}}, "structure_relaxed_by_dft": {"cubic_cell_side_angstrom": 14.63, "positions_angstrom": {"Ge": [[3.358, 9.571, 8.095], [8.749, 13.628, 8.039], [6.316, 7.957, 10.279], [11.12, 7.45, 9.256], [9.121, 5.865, 5.409], [6.039, 8.37, 3.41], [9.679, 5.725, 12.832], [8.115, 3.832, 1.524], [13.251, 5.21, 4.402], [7.285, 13.434, 0.662], [13.045, 3.244, 8.138], [6.051, 6.236, 13.47], [8.595, 11.141, 11.084], [2.445, 2.403, 9.289], [1.536, 13.379, 2.912], [11.097, 14.227, 0.392], [2.181, 7.645, 4.864], [4.652, 8.19, 1.201], [0.214, 13.361, 10.383], [10.216, 12.124, 4.136], [14.559, 2.993, 3.722], [11.954, 1.151, 9.266], [4.198, 4.774, 14.286], [6.506, 10.751, 3.065], [0.77, 6.855, 0.76], [3.774, 0.524, 5.399], [4.687, 12.07, 10.623], [11.84, 4.056, 1.356], [2.385, 0.138, 10.348], [3.438, 2.676, 6.934], [4.858, 12.658, 13.121], [7.905, 9.488, 6.305], [12.797, 12.86, 1.603], [12.109, 8.909, 12.237], [2.233, 3.907, 12.969], [14.207, 10.972, 5.078], [12.743, 1.389, 14.296], [12.75, 14.343, 7.302], [8.821, 4.185, 8.903], [13.642, 5.186, 12.791], [5.694, 1.888, 12.198], [0.14, 12.292, 12.744], [12.675, 11.035, 13.375], [5.339, 6.058, 6.976], [7.193, 2.856, 5.791], [4.337, 11.812, 2.782], [10.2, 9.54, 7.624], [0.835, 6.213, 8.045]], "Te": [[13.644, 13.53, 3.976], [14.399, 7.453, 3.608], [12.76, 5.716, 7.04], [12.94, 10.315, 1.242], [5.767, 2.734, 0.284], [2.094, 10.546, 13.24], [7.869, 6.476, 0.706], [7.972, 10.928, 0.966], [12.288, 7.123, 14.143], [14.242, 12.188, 7.491], [5.219, 8.807, 5.883], [10.469, 14.208, 5.952], [11.113, 4.832, 10.45], [3.054, 12.265, 5.017], [2.16, 4.967, 5.952], [5.41, 8.653, 12.748], [4.507, 14.054, 8.949], [8.634, 8.316, 3.962], [2.656, 10.018, 1.766], [5.849, 3.188, 8.023], [10.539, 12.493, 13.117], [2.34, 10.84, 10.325], [6.842, 4.965, 4.267], [9.572, 8.542, 11.423], [10.928, 5.775, 3.092], [7.268, 13.967, 12.729], [9.746, 3.191, 6.45], [9.049, 0.282, 1.924], [4.824, 14.08, 1.552], [14.513, 4.251, 0.73], [3.361, 0.387, 12.812], [12.244, 1.84, 2.705], [13.497, 8.561, 10.122], [13.382, 0.872, 11.415], [6.461, 10.571, 9.287], [7.623, 11.978, 5.146], [10.463, 11.762, 9.162], [0.379, 3.957, 9.773], [6.224, 0.985, 4.272], [3.993, 3.843, 10.906], [0.977, 8.975, 6.935], [3.852, 7.132, 9.188], [7.986, 6.683, 7.864], [7.319, 4.861, 11.615], [2.374, 1.309, 3.212], [0.146, 14.06, 0.149], [1.4, 6.472, 12.544], [9.445, 0.964, 9.819], [14.317, 1.708, 6.323], [3.257, 5.921, 1.876], [10.144, 3.275, 14.079], [11.53, 9.979, 5.325]]}}, "run_times": ["melt and quench on a learned NEP in LAMMPS, and an anneal on PET-MAD-S 1.6, 6 runs (100 atoms): 941 to 1,327 s each on 4 vCPUs (AMD EPYC).", "r²SCAN+rVV10 relaxation in VASP, 6 runs (100 atoms): 677 to 1,501 s each on 16 vCPUs (AMD EPYC, Intel Xeon).", "r²SCAN response to a field in VASP (100 atoms): 2,201 s on 16 vCPUs (AMD EPYC).", "r²SCAN+rVV10 force constants in VASP (100 atoms): 415 s on 16 vCPUs (AMD EPYC).", "r²SCAN+rVV10 elastic constants in VASP, 6 runs (100 atoms): 776 to 1,360 s each on 16 vCPUs (AMD EPYC, Intel Xeon).", "HSE06 levels in VASP, 4 runs (100 atoms): 151 to 195 s each on 16 vCPUs (AMD EPYC, Intel Xeon).", "r²SCAN optical spectrum in VASP, 4 runs (100 atoms): 371 to 594 s each on 16 vCPUs (AMD EPYC, Intel Xeon).", "r²SCAN response to a field in VASP, with no result, 3 runs: 56 to 70 s each on 16 vCPUs (AMD EPYC, Intel Xeon)."]}